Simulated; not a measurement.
{"formula": "NdCuS2", "space_group": "P2_1/c", "property": "point defect", "of": {"defect": "interstitial H"}, "method": {"name": "r²SCAN supercell at one k-point, searched from several starting structures in PBEsol, corrected for its size, and set against HSE06's band edges", "program": "VASP 6.6.1, with our DFT code for the band edges and the permittivity, and pydefect 0.10.1 for the correction", "known_error": "Hydrogen's levels were 0.07 eV from measured ones on average in eight semiconductors; formation energies were 0.5 eV off for Schottky and Frenkel pairs, nearly all in halides, and a like calculation of neutral oxygen vacancies was 0.8 eV off."}, "notes": ["Charges from +1 to −1 were calculated, in a supercell of 48 atoms whose images lie 9.7 Å apart. There, at one mean-value k-point, away from Γ, VASP relaxed 13 defect structures with PBEsol, and then, with r²SCAN, the best at each charge that the defect held. A relaxation stops, often at its first step in the second functional, once it is predicted to gain under 4 meV more in the first or 8 meV in the second, and that gain is counted. One that runs out of steps may have up to 50 meV left. The size correction (after Kumagai and Oba) uses a static permittivity of 16.0 to 19.3 by axis.", "Aligned by the mean electrostatic potential, HSE06's valence-band top lies 0.58 eV below r²SCAN's, and its conduction-band bottom 0.10 eV above r²SCAN's, whose gap is 1.39 eV with the supercell's settings. The 4f electrons of Nd are held in the core, so any band edge, level or trapping that they would bring is left out. Unless it is said below, a deep level stays put while those edges move, so its depth changes by that edge's shift.", "H₂ is taken as no richer than at 1000 K and 1 bar, and all else is at 0 K. Steam and hydrogen's other gaseous compounds are counted only as solids at 0 K, so in a crystal that hydrogen reduces easily the true formation energy is higher.", "Only its likeliest places were calculated, so a lower one may have been missed. Only the nearest neighbours are listed, so longer bonds may be left out.", "The remaining notes are on the crystal's structure and ground state.", "Nd is calculated as trivalent, with its 4f electrons held in the core, so their moment and levels are left out. Its PAW file is pslibrary's, regenerated with an added f projector that was set by agreement with VASP.", "r²SCAN puts Cu's and Ag's filled d levels too high, so such a compound's gap is typically 0.6 to 1.1 eV too narrow, and can close."], "caution": "The crystal's structure or ground state is in some doubt; see the notes after the results.", "values": {"host_band_gap_eV": 2.07, "stable_charges": [1, -1], "transition_levels": [{"charges": "+1/-1", "above_valence_band_eV": 1.16, "below_conduction_band_eV": 0.91}], "formation_energy_with_fermi_level_at_valence_band_top_eV": {"+1": 0.67, "0": 1.94, "-1": 2.98}, "formation_energy_with_fermi_level_in_mid_gap_eV": 1.71, "growth_for_these_energies": {"favours_the_defect": "most", "chemical_potentials_from_elements_at_0_K_eV": {"H": -0.71}, "in_equilibrium_with": ["H₂ gas at 1000 K and 1 bar"]}, "capture_of_a_carrier": {"charge_before": -1, "captures": "hole", "zero_phonon_line_eV": 1.05, "relaxation_energy_eV": 0.27, "mean_phonon_energy_meV": 39, "huang_rhys_factor": 6.9, "classical_barrier_to_nonradiative_capture_eV": 0.56, "emission_peak_if_radiative_eV": 0.78, "emission_width_at_300_K_eV": 0.3}}, "structure": {"cell": {"a": 6.522, "b": 7.19, "c": 6.863, "beta": 97.74}, "sites": [["Nd", "4e", 0.191, 0.0514, 0.3013], ["Cu", "4e", 0.4232, 0.6594, 0.4465], ["S", "4e", 0.0861, 0.7256, 0.4983], ["S", "4e", 0.4128, 0.1154, 0.7239]], "relaxed_in": "r²SCAN", "starting_structure": "a measured one from the Crystallography Open Database"}, "ground_state": {"method": "r²SCAN", "program": "our DFT code", "energy_above_hull_meV_per_atom": 0, "magnetic_order_without_4f_moments": "none"}, "notes_on_the_results": {"notes": ["The level (+1/−1) takes more than one electron at once (negative U), and there the charge 0 lies 0.11 eV higher.", "At a charge of +1, it has 1 S at 1.38 Å. At a charge of −1, it has 2 Cu at 1.61 to 1.67 Å and 1 Nd at 2.26 Å.", "At a charge of −1 the defect can capture a hole from the valence-band top, which frees 1.05 eV. The atoms then move, by 2.4 amu^½ Å in mass-weighted distance, and give 0.27 eV to phonons, so the emission peaks at 0.78 eV. Of that relaxation, 0.10 eV is the correction for the cell's size, mostly for the ions' polarisation beyond it. The motion and its forces are only those within the cell. By the forces that set off that motion, the phonons' mean energy is 39 meV, and so the Huang–Rhys factor is 6.9. That makes the band 0.24 eV wide at half its height in the cold, and 0.30 eV at 300 K. The two states' parabolas cross 0.56 eV up, which is the classical barrier to capture without light. Any error in HSE06's gap passes into these energies. This capture is at the level (0/−1), 1.05 eV above the valence-band top and 1.02 eV below the conduction-band bottom. That isn't among the levels above, since the state at a charge of 0 misses being stable by 0.11 eV where it comes nearest. In that state, with one unpaired electron and 59% of the atoms' spin on two Cu and two S, it has 2 Cu at 1.60 to 1.65 Å and 1 Nd at 2.28 Å. Stiff modes rule the phonons' mean energy, so the Huang–Rhys factor is a lower bound. In our tests in GaN, this method's emission peaks were 0.15 to 0.9 eV too low.", "The remaining notes are on the crystal's structure and ground state.", "Learned potentials relaxed some other structures of this formula and put them higher, and DFT didn't calculate them, so one may still be lower."]}, "run_times": {"this_property": ["Our DFT code, r²SCAN single point (16 atoms, 36 k-points): 8 s on 4 vCPUs (AMD EPYC 9R45).", "Our DFT code, HSE06 single point with band energies (16 atoms, 54 k-points, bands at 1 k-point): 3.1 min on 16 vCPUs (AMD EPYC).", "Our DFT code, r²SCAN single point with band energies (16 atoms, 60 k-points, bands at 4 k-points): 22 s on 4 vCPUs (AMD EPYC).", "Our DFT code, r²SCAN DFPT Γ-point phonons, permittivity and Born charges with their ground state (16 atoms, 90 k-points, 384-point k-mesh for the field's response in a reduced basis): 13 min on 16 vCPUs (AMD EPYC).", "pydefect, finite-size charge corrections, 14 runs: 2 to 3 s each on 4 vCPUs (AMD EPYC), summing to 41 s.", "Its runs, timed or not, include those on the perfect crystal, and any on an element, but not those behind its hull of competing phases."]}}